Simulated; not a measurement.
{"formula": "Pd2Se", "space_group": "C2/c", "property": "surface energy and work function", "of": {"face": "(1 1 0)", "termination": "Se, with Pd at 0.19 Å beneath it as cut"}, "method": {"name": "r²SCAN on a slab", "program": "dft", "known_error": "In our r²SCAN tests, work functions were 0.2 eV too low on average and up to 0.7 (37 faces of 16 crystals), and five elements' mean surface energies within 21% of measurement; compounds' are untested."}, "notes": ["The surface stress is rough: in our test on one face of a metal, it went from 0.8 to 1.9 N/m with the mesh and the thickness.", "The cut breaks 19.4 Pd–Se (2.60 to 2.61 Å) and 4.8 Pd–Pd (2.93 Å) bonds per nm², besides 9.7 Pd–Se (3.16 Å) contacts, for the two new faces together.", "The slab is bare and stoichiometric. A learned potential (PET-OMat) chose its cut and starting positions, from which r²SCAN relaxed it. A reconstruction may have been missed, and no other thickness was tried."], "values": {"surface_energy_J_per_m2": 0.72, "work_function_eV": 4.93, "tensile_surface_stress_averaged_over_directions_N_per_m": 1.9, "outer_atoms_move_out_from_slab_middle_A": {"Se": -0.02}}, "structure": {"cell": {"a": 5.865, "b": 9.581, "c": 3.728, "beta": 108.93}, "sites": [["Pd", "8f", 0.1852, 0.11, 0.0913], ["Se", "4e", 0, 0.3345, 0.25]], "relaxed_in": "r²SCAN", "starting_structure": "a calculated one from the Alexandria database", "slab": {"atoms": 24, "thickness_A": 19.2, "surface_cell": {"a": 3.73, "b": 5.62, "gamma": 80.2}}}, "ground_state": {"method": "r²SCAN", "program": "dft", "energy_above_hull_meV_per_atom": 103, "magnetic_order": "none"}, "run_times": {"this_property": ["The learned potential PET-OMat, first guess at the structure, which DFT may not use (6 atoms): 11 s on 4 vCPUs (AMD EPYC).", "The learned potential PET-OMat, screening and relaxations of candidate slabs, 3 runs (at most 112 atoms): from 49 s (1 face) to 3.8 min (14 faces) on 16 vCPUs, summing to 5.6 min.", "r²SCAN relaxation in a fixed cell, 3 runs (cell with vacuum): from 24 s (18 atoms, 70 k-points, 7 steps) to 3.0 min (42 atoms, 30 k-points, 7 steps) on 16 vCPUs, summing to 4.5 min.", "r²SCAN single point, 6 runs: from 16 s (18 atoms, 150 k-points, cell with vacuum) to 84 s (42 atoms, 60 k-points, cell with vacuum) on 16 vCPUs (AMD EPYC), summing to 3.8 min.", "Together these used 3.7 vCPU-hours.", "These runs were for 3 cuts of its faces together."]}}